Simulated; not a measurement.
{"formula": "Cd2Sn2Sb3As", "space_group": "C2", "property": "quasiparticle band gap", "method": {"name": "G₀W₀ from HSE06 with the DFT code's correction for the incomplete basis, without phonons or spin–orbit coupling", "program": "The DFT code, with the basis correction from", "known_error": "In our tests on 2 compounds of Cd, G₀W₀ from HSE06 with the basis correction and the self-energy's diagonal alone missed 2 measured band gaps by 0.3 eV on average (by 42% in the median) and by 0.6 at worst, and was always too wide. Spin–orbit coupling was included in 1 of those tests. So narrow a gap in HSE06 may give a larger error. In our tests on six crystals whose gaps in r²SCAN are too narrow to start from, with an extrapolated basis, G₀W₀ from HSE06 without spin–orbit coupling was 0.1 to 0.5 eV wider than the measured gap."}, "notes": ["Spin–orbit coupling on Sb and Sn can narrow the gap by tenths of an eV or more where their p or d states form a band edge, above all a degenerate one."], "caution": "Some of these results are doubtful; see the notes after them.", "structure": {"cell": {"a": 14.137, "b": 6.447, "c": 6.411, "beta": 116.45}, "sites": [["Cd", "4c", 0.1186, 0, 0.8557], ["Sn", "4c", 0.1219, 0.5242, 0.3823], ["Sb", "2a", 0, 0.2658, 0], ["Sb", "4c", 0.2497, 0.2648, 0.7544], ["As", "2b", 0, 0.7587, 0.5]], "relaxed_in": "r²SCAN+rVV10", "starting_structure": "a calculated one from the Open Quantum Materials Database"}, "values": {"band_gap_eV": 0.16, "gap_type": "direct", "valence_top_at": "Γ", "conduction_bottom_at": "Γ", "least_direct_gap_eV": 0.16, "numerical_error_eV": 0.25, "quasiparticle_weight_at_valence_top": 0.75, "quasiparticle_weight_at_conduction_bottom": 0.76, "gap_between_the_same_states_in_HSE06_eV": 0.16, "gap_between_the_same_states_with_bare_exchange_eV": 4.2, "band_gap_with_spin_orbit_eV": null}, "ground_state": {"method": "r²SCAN+rVV10", "program": "dft", "energy_above_hull_meV_per_atom": 9, "band_gap_eV": 0.0, "band_gap_with_spin_orbit_eV": 0.0, "magnetic_order": "none"}, "notes_on_the_results": {"notes": ["On 48 k-points, with the screening and the empty bands cut off at 100 eV, G₀W₀'s gap is an unconverged 0.22 eV between the final edge states. Extrapolating the mesh, from 24 and 48 points, changes that by +0.02 eV. The DFT code's own correction for the incomplete basis, taken from two further runs on that finer mesh, one without it and one with it and with the program's own choice of bands and screening cutoff, changes it by −0.07 eV. The numerical error is about ±0.25 eV, mostly from the basis. The basis's share of that error isn't measured for this crystal, but is taken as 40% of the correction, and at least 0.25 eV.", "A gap as narrow as HSE06's screens too strongly, and one step of GW from it is unreliable.", "The compact d levels of Cd converge very slowly with the basis in GW, so where they form a band edge, the gap rests on the DFT code's correction for that basis, and may be off by a few tenths of an eV. Its accuracy isn't established for Cd, where the error may be larger.", "The gap with spin–orbit coupling isn't given. The coupling's effect is taken from r²SCAN's band edges, and without a hybrid the crystal has hardly any gap.", "The numerical error is as large as the gap or larger, so whether this method leaves a gap is unsure.", "As is usual, this G₀W₀ takes only the self-energy's diagonal, and linearises the quasiparticle equation. The weights Z are from the runs without the basis correction.", "The DFT code gives the quasiparticle levels and their correction for the basis, and our own scripts extrapolate them in k-points and interpolate them onto a denser mesh of k-points.", "The remaining notes are on the crystal's structure and ground state.", "The ground state's bands, in r²SCAN+rVV10, touch or overlap only slightly, and that functional can close a real gap."]}, "run_times": {"this_property": ["G₀W₀@HSE06 quasiparticle energies with their ground state (8 atoms, 24 k-points, 658 bands, 100 eV screening cutoff): 71 s on 16 vCPUs (AMD EPYC).", "G₀W₀@HSE06 quasiparticle energies with their ground state (8 atoms, 48 k-points, 658 bands, 100 eV screening cutoff): 2.2 min on 60 vCPUs (Intel Xeon).", "r²SCAN+rVV10 single point with band energies (8 atoms, 200 k-points, bands at 20 k-points): 12 s on 16 vCPUs (AMD EPYC).", "G₀W₀@HSE06 quasiparticle energies without the basis correction, with their ground state (8 atoms, 48 k-points, 658 bands, 100 eV screening cutoff): 7.1 min on 4 vCPUs (Intel Xeon).", "G₀W₀@HSE06 quasiparticle energies with the basis correction, with their ground state (8 atoms, 48 k-points, 397 bands, 100 eV screening cutoff): 5.6 min on 4 vCPUs (Intel Xeon).", "r²SCAN single point (8 atoms, 32 k-points): 9 s on 4 vCPUs (AMD EPYC).", "r²SCAN single point (8 atoms, 320 k-points): 18 s on 16 vCPUs (AMD EPYC).", "r²SCAN single point with band energies (8 atoms, 200 k-points, bands at 242 k-points): 27 s on 16 vCPUs (AMD EPYC).", "r²SCAN single point with band energies, 3 runs (8 atoms, 200 k-points): from 30 s (bands at 4 k-points) to 35 s (bands at 16 k-points) on 4 vCPUs (AMD EPYC), summing to 97 s.", "Together these used 3.7 vCPU-hours."]}}